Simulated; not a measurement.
{"formula": "MgTe", "space_group": "P6_3mc", "property": "point defect", "of": {"defect": "interstitial Te"}, "method": {"name": "DD-RSH-CAM supercell at one k-point, with the atoms held where r²SCAN+rVV10 left them after a search in PBEsol, and corrected for its size", "program": "VASP 6.6.1, with our DFT code for the band gap and the permittivities, and pydefect 0.10.1 for the correction", "known_error": "This sort of defect wasn't checked systematically, but donors' levels deeper than 0.1 eV were 0.4 eV from measured ones on average, and anion vacancies' 0.2 eV."}, "notes": ["Charges from +4 to −2 were calculated, in a supercell of 48 atoms whose images lie 11.8 Å apart. There, at one mean-value k-point, away from Γ, VASP relaxed 28 defect structures with PBEsol, and then, with r²SCAN+rVV10, the best at each charge that the defect held. A relaxation stops, often at its first step in the second functional, once it is predicted to gain under 4 meV more in the first or 8 meV in the second, and that gain is counted. One that runs out of steps may have up to 50 meV left. The size correction (after Kumagai and Oba) uses a static permittivity of 7.1 to 7.5 by axis.", "Each charge's spin was chosen in PBEsol, at a k-point that splits degenerate levels, so a higher one may be the true one. Only the nearest neighbours are listed, so longer bonds may be left out.", "The remaining notes are on the crystal's structure and ground state.", "The gap in r²SCAN+rVV10 is typically 20 to 30% too narrow, by our tests.", "With spin–orbit coupling a gap in r²SCAN+rVV10 is usually too narrow, so it needn't be nearer the real one than the gap without."], "caution": "Some of these results are doubtful; see the notes after them.", "structure": {"cell": {"a": 4.559, "c": 7.426}, "sites": [["Mg", "2b", "1/3", "2/3", 0], ["Te", "2b", "1/3", "2/3", 0.3762]], "relaxed_in": "r²SCAN+rVV10", "starting_structure": "a measured one from the Crystallography Open Database"}, "values": {"host_band_gap_eV": 4.08, "stable_charges": [2, 1, 0, -2], "transition_levels": [{"charges": "+2/+1", "above_valence_band_eV": 0.77, "below_conduction_band_eV": 3.31}, {"charges": "+1/0", "above_valence_band_eV": 0.86, "below_conduction_band_eV": 3.21}, {"charges": "0/-2", "above_valence_band_eV": 2.78, "below_conduction_band_eV": 1.29}]}, "ground_state": {"method": "r²SCAN+rVV10", "program": "our DFT code", "energy_above_hull_meV_per_atom": 0, "magnetic_order": "none"}, "notes_on_the_results": {"notes": ["VASP then ran DD-RSH-CAM on eight of the defect's structures and on the perfect cell, with the atoms held. Those are the states that were stable in r²SCAN or might become so, and the hybrid hasn't tested any other charge. The valence-band top is the perfect cell's highest level, moved by r²SCAN's step from its k-point to the true top, and the gap of 4.1 eV is DD-RSH-CAM's by our DFT code. These values leave out spin–orbit coupling, which narrows the ground state's gap by 0.26 eV. DD-RSH-CAM's share of exact exchange falls from 100% at short range to 20% at long range, which is the inverse of the crystal's electronic permittivity, and is half way between at 0.4 Å.", "As the Fermi level rises through the gap, the defect's charge goes from +2 to +1, then 0, then −2. (+2/+1) lies 0.77 eV above the valence-band top and 3.31 eV below the conduction-band bottom. (+1/0) lies 0.86 eV above the valence-band top and 3.21 eV below the conduction-band bottom. (0/−2) lies 2.78 eV above the valence-band top and 1.29 eV below the conduction-band bottom. It takes more than one electron at once (negative U), and there the charge −1 lies 0.34 eV higher.", "Counting from the valence-band top, the study from r²SCAN+rVV10's energies, in HSE06's gap of 3.4 eV, has (+2/+1) at 0.41 eV; (+1/0) at 0.60 eV; (0/−2) at 2.37 eV. That puts (+2/+1) 2.97 eV, (+1/0) 2.77 eV and (0/−2) 1.00 eV below HSE06's conduction-band bottom.", "At a charge of −2, it has 6 Mg at 2.89 to 2.92 Å and 3 Te at 3.46 Å. At a charge of 0, it has 3 Mg at 2.72 to 2.95 Å and 1 Te at 2.78 Å, and one Te atom has moved 1.5 Å away from it. At a charge of +1, with one unpaired electron and 68% of the atoms' spin on two Te, it has 1 Te at 2.73 Å and 3 Mg at 2.80 to 3.02 Å, and one Te atom has moved 1.5 Å away from it. At a charge of +2, it has 1 Mg at 2.76 Å and 3 Te at 2.81 to 3.21 Å, and one Mg atom has moved 1.7 Å away from it.", "At a charge of +4 and −2 at least one starting structure didn't settle, or rearranged the whole cell, and is left out.", "The charge +1 is stable by only 0.04 eV, which is within this method's error, so it may not be stable at all."]}, "run_times": {"this_property": ["Our DFT code, r²SCAN DFPT permittivity and Born charges with their ground state (4 atoms, 75 k-points, 600-point k-mesh for the field's response in a reduced basis): 2.5 min on 4 vCPUs (Intel Xeon).", "Our DFT code, RPA@r²SCAN dielectric matrix at one q-point with its ground state (4 atoms, 2×2×2 k-mesh, 1,200 empty bands, 150 eV screening cutoff): 8 s on 16 vCPUs (AMD EPYC).", "Our DFT code, DD-RSH-CAM single point (4 atoms, 48 k-points): 7 s on 16 vCPUs (AMD EPYC).", "Our DFT code, DD-RSH-CAM's screened stand-in single point with band energies (4 atoms, 48 k-points, bands at 3 k-points): 31 s on 16 vCPUs (Intel Xeon).", "Our DFT code, r²SCAN single point, 2 runs (4 atoms): 2 s (75 k-points) and 3 s (320 k-points) on 4 vCPUs (AMD EPYC).", "Our DFT code, r²SCAN single point with band energies, 3 runs (4 atoms): from 2 s (75 k-points, bands at 3 k-points) to 5 s (75 k-points, bands at 60 k-points) on 4 vCPUs (AMD EPYC), summing to 10 s.", "Our DFT code, HSE06 single point with band energies (4 atoms, 48 k-points, bands at 3 k-points): 14 s on 16 vCPUs (Intel Xeon).", "Our DFT code, r²SCAN DFPT Γ-point phonons, permittivity and Born charges with their ground state (4 atoms, 75 k-points, 600-point k-mesh for the field's response in a reduced basis): 68 s on 4 vCPUs (AMD EPYC).", "pydefect, finite-size charge corrections, 44 runs: 2 to 3 s each on 4 vCPUs, summing to 1.7 min.", "Its runs, timed or not, include those on the perfect crystal, and the semilocal search for the defect's structures."]}}